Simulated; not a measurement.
{"subject": "Diffusion of one Ru adatom on Ta(100)", "series": ["Adatoms on Ta(100), in which the adatom changes", "Ru adatoms on metals' bcc (100) faces, in which the substrate's metal changes"], "substrate": "The cell has Ta₉₆ and one adatom, in 13.18 × 13.18 Å at 90°, and is 23.7 Å high. It was cut from the bcc crystal (a = 3.294 Å in r²SCAN+rVV10), and its lowest 32 atoms are held. The clean slab was relaxed in each semilocal method, also from one random shake, which found nothing lower by over 0.02 eV. No other reconstruction was tried, whatever the real face does.", "method": {"r²SCAN+rVV10": "Plane-wave PAW in the DFT code, with a cutoff of 450 eV (the middle of a smooth one), 3 × 3 k-points centred on Γ, Gaussian smearing of 0.15 eV extrapolated to zero, and a dipole correction. Spin is collinear, with a free moment. Each site and saddle is converged to 0.03 eV/Å on DFT's own forces, and each saddle's DFT curvature along its path is negative or nearly zero, unless a doubt says otherwise. Forces had an SCF tolerance of 1e-6 eV an atom, which is looser than the default. Each energy had the default, and the program's search for lower electronic states.", "PBEsol": "Converged in the same way at its own lattice constant (-0.4%), with a cutoff of 420 eV. Its points began at r²SCAN+rVV10's, and it had no search of its own for other sites or paths.", "RPBE": "Converged in the same way at its own lattice constant (+1.4%), with a cutoff of 420 eV. Its points began at r²SCAN+rVV10's, and it had no search of its own for other sites or paths.", "search": "The learned potential PET-MAD-S v1.6.0 and then PET-OMat-S v1.0.0, corrected to this case's 31 r²SCAN+rVV10 points, proposed the structures. From 5 unlike places it found 1 site and traced 1 path between sites, and 2 exchanges with one surface atom, of which DFT followed the lowest if it came within about 0.6 eV of the hops. Every energy here is DFT's, but which sites a saddle joins, and the stability of each point in other directions, rest on that corrected potential.", "left_out": "The energies have no zero-point or thermal part, and no spin–orbit coupling. The cell is neutral, and the surface has no defects but those named."}, "known_errors": ["Against 87 measured barriers on flat faces, mostly of metals, r²SCAN+rVV10's median error is 26% (0.08 eV), more often too high than too low, which misses our mark of 20%. Between cases that share an adatom or a substrate and differ by over 0.1 eV, it has the right order in 169 of 186 pairs, with a mean error of 47% of the mean difference. The measurements have errors too, and those of different laboratories sometimes differ severalfold. On the 67 that all three have, the median errors are 25% in r²SCAN+rVV10, 26% in PBEsol and 19% in RPBE.", "Against 26 measured adsorption energies of metal atoms, nearly all on metals, r²SCAN+rVV10's median error is 26% (0.53 eV; always guessing the measured median gives 15%), and it binds too strongly in 21. That misses our mark of 10%.", "A harder search from other starts, begun on another potential, was made for 24 random cases of this sort. It changed none of 31 barriers by over 0.03 eV, and 2 more had a value in only one of the searches. Rearranged structures are only met by chance, and it met one over 0.1 eV below the usual search's lowest in 1 of those cases. In one its lowest site was 1.6 eV (20%) higher.", "In 15 random cases on flat metals, two more layers with a finer k-mesh and more vacuum changed barriers by a mean of 0.01 eV (2% of their mean size) and at most 0.03 eV, and adsorption energies by a mean of 0.04 eV (1% or less of their mean size) and at most 0.14 eV. In 1 case the larger cell gave no barrier. In one more the two cells' lowest sites were unlike structures, 2.8 eV apart.", "In 11 random cases on flat metals, a wider cell changed barriers by a mean of 0.01 eV (3% of their mean size) and at most 0.07 eV, and adsorption energies by a mean of 0.04 eV (1% of their mean size) and at most 0.11 eV. In one more the two cells' lowest sites were unlike structures, 1.1 eV apart."], "meanings": "An adsorption energy is from the clean slab and the free atom, and is negative where the atom binds. A barrier for hopping is the highest saddle on the lowest route that was found from the adatom's lowest site to a copy of it, less that site's energy. A structure counts as rearranged, and not as a site, if an atom of the slab has left its place, or if the adatom lies over 2 Å below where it would touch the slab from above (by covalent radii). In an exchange the adatom takes a surface atom's place, and that atom becomes the adatom. Its barrier also counts from the lowest site.", "energies_eV": {"barrier for hopping, in the easiest direction": {"r²SCAN+rVV10": 1.869, "PBEsol": 1.863, "RPBE": 1.869}, "barrier for exchange with a surface atom": {"r²SCAN+rVV10": 2.303, "PBEsol": 2.207, "RPBE": 2.223}, "adsorption energy": {"r²SCAN+rVV10": -7.724, "PBEsol": -8.703, "RPBE": -7.146}, "energy after an exchange, from the adatom's lowest site": {"r²SCAN+rVV10": 1.403}}, "agreement_between_methods": ["The barrier for hopping spans 0.006 eV among these 3 methods, or 0% of their mean size.", "The adsorption energy spans 1.557 eV among these 3 methods, or 20% of their mean size.", "Of the easiest hop and exchange, the easiest hop is lower in r²SCAN+rVV10, PBEsol and RPBE.", "They agree on the sign of each energy that more than one of them gives."], "rates_per_second": {"about": "At 25, 100, 250 and 400 °C, for crossing one copy of that saddle from the site that its barrier counts from, by transition-state theory with no tunnelling or recrossing. Every method takes r²SCAN+rVV10's prefactors, which treat the adatom alone, on a held slab, as a quantum harmonic oscillator. The prefactors haven't been checked against measurements, and an error of 0.1 eV in a barrier changes a rate 49-fold at 25 °C and 5.6-fold at 400 °C.", "hopping, in the easiest direction": {"prefactor": "3.2e12, 3.2e12, 3.2e12, 3.2e12 (from vibrations of 3.8, 3.8 and 6.1 THz at the site, and 4.8 and 6.0 THz across the saddle)", "r²SCAN+rVV10": "8.1e-20, 1.8e-13, 3.1e-6, 3.2e-2", "PBEsol": "1.0e-19, 2.2e-13, 3.6e-6, 3.6e-2", "RPBE": "8.1e-20, 1.8e-13, 3.1e-6, 3.2e-2", "fastest_over_slowest": "1.3, 1.2, 1.1, 1.1"}, "exchange with a surface atom": {"prefactor": "3.2e12, 3.2e12, 3.2e12, 3.2e12 (assumed to be that for hopping in the easiest direction, so these rates may be tenfold off or more)", "r²SCAN+rVV10": "3.7e-27, 2.5e-19, 2.1e-10, 1.8e-5", "PBEsol": "1.6e-25, 4.9e-18, 1.7e-9, 9.4e-5", "RPBE": "8.4e-26, 3.0e-18, 1.2e-9, 7.2e-5", "fastest_over_slowest": "42, 20, 8.4, 5.2"}}, "routes_in_r²SCAN+rVV10": {"barrier for hopping, in the easiest direction": "Routes of this height span the whole plane. On the corrected potential one of them has 1 move, of 3.3 Å, and advances by (0.0, -3.3) Å.", "barrier for exchange with a surface atom": "On the corrected potential the Ta atom that is pushed out ends 4.4 Å from where the adatom was."}, "sites_and_saddles_in_r²SCAN+rVV10": {"lowest site": {"place": "a fourfold hollow", "nearest_neighbours_A": "4 Ta at 2.57, 1 Ta at 3.01", "height_over_the_clean_slab's_outermost_atom_A": 1.43, "most_displaced_atom_of_the_slab": "Ta, by 0.17 Å", "adatom's_Bader_charge_e": -1.2, "adatom's_Hirshfeld_moment_muB": 0.0, "change_in_the_work_function_eV": -0.09, "atoms_around_the_adatom_A": "Ru 0.00 0.00 0.00; Ta -1.55 1.55 -1.34; Ta -1.55 -1.55 -1.34; Ta 1.55 -1.55 -1.34; Ta 1.55 1.55 -1.34; Ta 0.00 0.00 -3.01"}, "saddle of the hop": {"energy_over_the_lowest_site_eV": 1.869, "place": "a bridge", "nearest_neighbours_A": "2 Ta at 2.33, 2 Ta at 2.71", "height_over_the_clean_slab's_outermost_atom_A": 0.92, "most_displaced_atom_of_the_slab": "Ta, by 0.61 Å", "adatom's_Bader_charge_e": -1.16, "adatom's_Hirshfeld_moment_muB": 0.34, "cell's_moment_muB": 1.21, "change_in_the_work_function_eV": 0.15, "adatom's_rough_share_of_the_motion_along_the_path": 0.83, "atoms_around_the_adatom_A": "Ru 0.00 0.00 0.00; Ta 2.22 0.00 -0.70; Ta -2.22 0.00 -0.70; Ta 0.00 -1.54 -2.23; Ta 0.00 1.55 -2.23; Ta -1.68 -3.18 -0.89; Ta 1.68 -3.18 -0.89; Ta -1.68 3.19 -0.89; Ta 1.68 3.19 -0.89"}, "saddle of the exchange": {"energy_over_the_lowest_site_eV": 2.303, "nearest_neighbours_A": "1 Ta at 2.41, 1 Ta at 2.55, 2 Ta at 2.61", "height_over_the_clean_slab's_outermost_atom_A": 0.49, "most_displaced_atom_of_the_slab": "Ta, by 1.47 Å, with its neighbours 1 Ru at 2.55, 1 Ta at 2.64, 2 Ta at 2.73 Å", "adatom's_Bader_charge_e": -1.27, "adatom's_Hirshfeld_moment_muB": 0.0, "change_in_the_work_function_eV": 0.11, "adatom's_rough_share_of_the_motion_along_the_path": 0.63, "atoms_around_the_adatom_A": "Ru 0.00 0.00 0.00; Ta 0.81 0.81 -2.12; Ta -1.79 -1.79 0.26; Ta 2.44 -0.84 -0.40; Ta -0.84 2.44 -0.40; Ta 0.59 -2.42 -1.79; Ta -2.42 0.59 -1.79; Ta 2.36 2.36 -0.47; Ta -0.89 -0.89 -3.65"}, "end of the exchange": {"energy_over_the_lowest_site_eV": 1.403, "nearest_neighbours_A": "1 Ta at 2.42, 1 Ta at 2.56, 2 Ta at 2.67, 1 Ta at 2.84", "height_over_the_clean_slab's_outermost_atom_A": -0.08, "most_displaced_atom_of_the_slab": "Ta, by 2.54 Å, with its neighbours 1 Ru at 2.42, 2 Ta at 2.68, 1 Ta at 2.75, 1 Ta at 3.03 Å", "place": "in the place of the atom that it pushed out", "adatom's_Bader_charge_e": -1.15, "adatom's_Hirshfeld_moment_muB": 0.0, "change_in_the_work_function_eV": -0.18, "atoms_around_the_adatom_A": "Ru 0.00 0.00 0.00; Ta -1.31 -1.31 1.55; Ta -1.49 -1.49 -1.47; Ta -1.47 1.78 -1.35; Ta 1.78 -1.47 -1.35; Ta 1.78 1.78 -1.32; Ta 0.16 0.16 -3.08; Ta -3.13 0.11 0.19; Ta 0.11 -3.13 0.19; Ta 0.15 3.47 0.10; Ta 3.47 0.15 0.10"}}, "clean_surface": {"work_function_eV": {"r²SCAN+rVV10": 3.9, "PBEsol": 3.87, "RPBE": 3.62}, "top_layer's_d_band_centre_from_the_Fermi_level_eV": {"r²SCAN+rVV10": {"Ta": 0.92}}}, "free_atom": {"moment_muB": {"r²SCAN+rVV10": 4.0, "PBEsol": 4.0, "RPBE": 4.0}}, "run_times": ["r²SCAN+rVV10 relaxation of a bulk metal in the DFT code (1 atoms): 12 s on 8 vCPUs (AMD EPYC).", "r²SCAN+rVV10 relaxation of a clean slab (96 atoms): 1,426 s on 16 vCPUs (AMD EPYC).", "search for sites and paths on the learned potential PET-MAD-S v1.6.0 (97 atoms): 275 s on 8 vCPUs (AMD EPYC).", "r²SCAN+rVV10 single points that steer the search in the DFT code, 5 runs (97 atoms): 510 to 1,161 s each on 16 vCPUs (AMD EPYC, Intel Xeon).", "search for sites and paths on the learned potential PET-OMat-S v1.0.0, corrected to the DFT points so far, 4 runs (97 atoms): 136 to 414 s each on 8 vCPUs (AMD EPYC).", "r²SCAN+rVV10 points that settle a minimum, and its search for lower states, in the DFT code (97 atoms): 104 s on one H100.", "r²SCAN+rVV10 points that settle a minimum, and its search for lower states, in the DFT code (97 atoms): 2,660 s on 16 vCPUs (AMD EPYC).", "r²SCAN+rVV10 points that settle a saddle, and its search for lower states, in the DFT code, 2 runs (97 atoms): 204 to 210 s each on one H100.", "r²SCAN+rVV10 single point of a clean slab, with the search for lower states, in the DFT code (96 atoms): 3,203 s on 16 vCPUs (AMD EPYC).", "r²SCAN+rVV10 states of a free atom in the DFT code (1 atoms): 40 s on 8 vCPUs (AMD EPYC).", "r²SCAN+rVV10 single points for the adatom's vibrations in the DFT code, 2 runs (97 atoms): 44 to 81 s each on one H100.", "PBEsol relaxation of a bulk metal in the DFT code (1 atoms): 8 s on 8 vCPUs (AMD EPYC).", "PBEsol relaxation of a clean slab, 2 runs (96 atoms): 50 to 502 s each on 16 vCPUs (AMD EPYC).", "PBEsol single point of a clean slab, with the search for lower states, in the DFT code (96 atoms): 601 s on 16 vCPUs (AMD EPYC).", "PBEsol states of a free atom in the DFT code (1 atoms): 14 s on 8 vCPUs (AMD EPYC).", "PBEsol points that settle a minimum, and its search for lower states, in the DFT code (97 atoms): 58 s on one H100.", "PBEsol points that settle a saddle, and its search for lower states, in the DFT code, 2 runs (97 atoms): 55 to 101 s each on one H100.", "RPBE relaxation of a bulk metal in the DFT code (1 atoms): 9 s on 8 vCPUs (AMD EPYC).", "RPBE relaxation of a clean slab, 2 runs (96 atoms): 108 to 612 s each on 16 vCPUs (AMD EPYC, Intel Xeon).", "RPBE single point of a clean slab, with the search for lower states, in the DFT code (96 atoms): 774 s on 16 vCPUs (Intel Xeon).", "RPBE states of a free atom in the DFT code (1 atoms): 16 s on 8 vCPUs (AMD EPYC).", "RPBE points that settle a minimum, and its search for lower states, in the DFT code (97 atoms): 42 s on one H100.", "RPBE points that settle a saddle, and its search for lower states, in the DFT code, 2 runs (97 atoms): 108 to 110 s each on one H100."]}